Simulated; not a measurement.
{"formula": "Al2Te3", "space_group": "P2_1/c", "property": "spin–orbit splittings at the band edges", "method": {"name": "r²SCAN with spin–orbit coupling", "program": "dft", "known_error": "In our tests on 11 semiconductors with no atom heavier than tellurium, r²SCAN's split-off energies were typically 5% under the measured ones (in Carrier and Wei, arXiv:cond-mat/0403409), while its gaps are usually too narrow, and its spin splittings have had only one test against measurement (Sakano et al., arXiv:1205.3005)."}, "notes": ["The bands, and so the gap, were made self-consistent with spin–orbit coupling, with no atom moved.", "The crystal has an inversion, which with time reversal keeps every level twofold, so no band's spins are split.", "Coordinates of k are in the reciprocal axes of the conventional cell.", "The remaining notes are on the crystal's structure and ground state.", "The gap in r²SCAN+rVV10 is typically 20 to 30% too narrow, by our tests.", "With spin–orbit coupling a gap in r²SCAN+rVV10 is usually too narrow, so it needn't be nearer the real one than the gap without."], "caution": "The crystal's structure or ground state is in some doubt; see the notes after the results.", "values": {"r²SCAN_gap_without_the_coupling_eV": 2.12, "r²SCAN_gap_with_the_coupling_eV": 1.99, "valence_top_at": "Γ", "conduction_bottom_at": "near k = (0.33, 0, 0.25)", "valence_spin_splitting_meV": 0, "valence_spin_splitting_coefficient_α_eV_Å": 0, "conduction_spin_splitting_meV": 0, "conduction_spin_splitting_coefficient_α_eV_Å": 0}, "measured": ["Measured on Al2Te3 (phase not stated): band gap 2.4 eV.", "Measured on Al2Te3 (phase not stated): band gap 2.5 eV."], "structure": {"cell": {"a": 7.205, "b": 12.895, "c": 14.312, "beta": 89.93}, "sites": [["Al", "4e", 0.0695, 0.0698, 0.316], ["Al", "4e", 0.0811, 0.7487, 0.8108], ["Al", "4e", 0.4206, 0.0907, 0.6959], ["Al", "4e", 0.4299, 0.0926, 0.1762], ["Te", "4e", 0.0737, 0.076, 0.129], ["Te", "4e", 0.0805, 0.7415, 0.1329], ["Te", "4e", 0.0942, 0.0926, 0.6061], ["Te", "4e", 0.4101, 0.7419, 0.8973], ["Te", "4e", 0.4162, 0.0784, 0.874], ["Te", "4e", 0.4257, 0.0854, 0.363]], "relaxed_in": "r²SCAN+rVV10", "starting_structure": "a calculated one from the Materials Project"}, "ground_state": {"method": "r²SCAN+rVV10", "program": "dft", "energy_above_hull_meV_per_atom": 0, "magnetic_order": "none"}, "notes_on_the_results": {"notes": ["Without the coupling, neither edge is a threefold level that lies clear of the other bands, so no split-off energy is given.", "The remaining notes are on the crystal's structure and ground state.", "The ground state's band edges weren't searched for again with spin–orbit coupling, so its gap with that may be too wide."]}, "run_times": {"this_property": ["r²SCAN single point (40 atoms, 8 k-points): 36 s on 4 vCPUs (AMD EPYC).", "r²SCAN single point (40 atoms, 45 k-points): 22 s on 16 vCPUs (AMD EPYC).", "r²SCAN single point with band energies, 2 runs (40 atoms, 8 k-points): 25 s (bands at 21 k-points) and 49 s (bands at 57 k-points) on 16 vCPUs (AMD EPYC).", "r²SCAN+SOC single point with band energies (40 atoms, 8 k-points, with a search for the band edges over many further k-points): 68 s on 16 vCPUs (AMD EPYC).", "Together these used 46 vCPU-minutes."]}}